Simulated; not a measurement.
{"material": "amorphous SiO₂/largely crystalline HfO₂ with an oxide layer of 75% Mo and 25% Pa", "family": "dipole layers between amorphous silica and largely crystalline hafnia", "design": {"dopant": "Pa", "codopant": "Mo", "share": 75}, "added_cations_1e14_per_cm2": {"Mo": 5.44, "Pa": 1.81}, "method": "Learned potentials made this structure. NEP89 quenched the two films, and PET-MAD relaxed them, and then, with every mass set to 25 u, melted the middle of the stack at 5000 K, held it at 3200 K for 4.5 ps, cooled it to 1400 K in 9 ps and then to 100 K, and relaxed it. r²SCAN at 500 eV (PAW, Γ point, dipole correction) then relaxed it for up to 12 steps, towards 0.12 eV/Å. Atoms tagged 0 stayed where the potentials put them, and those tagged 2 moved as one body. The undoped stacks' and crystalline oxides' values were calculated beforehand in the DFT code, with the same PAW files. A threshold shift is the vacuum step of a blank, which is the same stack with a layer of HfO₂, less this stack's.", "check_against_measurements": "This method missed its check: for six elements, differences between mean shifts were 0.32 V off, where 0.25 was allowed and predicting no change gives 0.44. That supports a large change's direction, and not its size. The other quantities are unchecked. No measured shift was compared for Mo. No measured shift was compared for Pa.", "limits": "There is no silicon channel, gate metal or fixed charge, and the layer was put at the interface by hand. The potentials have no explicit long-range electrostatics. PET-MAD's energies favour large dipoles more than r²SCAN's do, so it probably exaggerates differences between layers. The slab's free faces can set its gap. The melt's height is fixed by an assumed volume for each oxide, which the added thickness mostly repeats.", "note": "This is one small glass. Its step scatters from glass to glass by 0.6 to 1.2 V, depending on the layer, so only the mean of many is a prediction. A state's shares are as the DFT code divides it among the atoms, and another division would give other shares.", "zero_of_the_shifts": "The blank only adds HfO₂ to HfO₂, which should shift nothing, yet its vacuum step lies 0.26 ± 0.05 V from that of the stack with no layer, for an unknown cause. So the zero of these shifts is unsure by about that much, and those from the blank were mostly more negative than the measured ones. This layer's mean shift is negative from the blank and positive from the stack with no layer, so the calculation doesn't show which way it moves a threshold.", "threshold_shift_of_all_cells_V": {"mean": -0.238, "standard_error": 0.08, "cells": 124, "mean_from_the_stack_with_no_layer": 0.026}, "r2SCAN": {"vacuum_step_hafnia_less_silica_eV": -0.955, "slab_gap_eV": 2.923, "highest_filled_state_shares": {"O": 0.94, "Si": 0.0, "Hf": 0.05, "Mo": 0.0, "Pa": 0.01}, "lowest_empty_state_shares": {"O": 0.11, "Si": 0.0, "Hf": 0.0, "Mo": 0.04, "Pa": 0.84}, "threshold_shift_V": -0.467, "largest_force_left_eV_per_angstrom": 0.581, "dopants": {"Mo": {"effective_coordination_number": 3.75, "oxygen_bond_angstrom": 1.764, "share_of_its_oxygens_on_Si": 0.12, "share_of_its_oxygens_on_Hf": 0.38}, "Pa": {"effective_coordination_number": 5.6, "oxygen_bond_angstrom": 2.19, "share_of_its_oxygens_on_Si": 0.0, "share_of_its_oxygens_on_Hf": 0.5}}, "Si_O_Si_bridges": 46, "oxygens_on_one_Si": 4, "O_O_bonds": 0}, "structure_from_the_learned_potentials": {"cell_angstrom": [10.5, 10.5, 31.0], "elements": "O O Si O O O O O O Si Si O Si Si Si O O O Si O O O Si O O O Si Si O O Si O O O Si O Si O O Si O O O O O Si O Si O Si Si O O Si Si Si O O O O O Si O O O O Si Si O O O O Hf Hf O Hf O O Hf O Hf O O Hf Hf O Hf O Hf O O O O O O Hf O O O O O Hf O Hf O O Hf Hf O O Hf O O O O O O O O O Hf O O O O Hf O O Hf Hf Hf O O Hf O Hf Hf O O O O O Hf O O O O Mo O O O O O Mo Mo O O O Mo O Pa O O O O O O O O O O Mo Mo O Pa", "tags": "1000010001111101010001000001111010010001110111011001110010010001001010101112121211112221212222111111221111212121222121221211221211112222222211221111111111111111111111111111111", "positions_angstrom": [[5.065, 4.036, 10.327], [2.27, 1.735, 8.598], [4.449, 5.534, 6.401], [8.019, 7.15, 5.408], [8.524, 3.012, 6.633], [10.286, 5.419, 10.602], [5.318, 6.712, 5.66], [0.569, 9.319, 8.848], [6.514, 10.289, 7.898], [2.899, 0.755, 9.723], [2.366, 8.115, 12.035], [5.729, 8.641, 9.852], [1.654, 2.875, 12.247], [0.918, 0.174, 12.182], [6.81, 8.898, 8.716], [5.902, 0.984, 15.606], [5.598, 1.404, 6.036], [8.326, 9.048, 9.363], [6.651, 0.181, 6.3], [6.735, 7.722, 7.606], [9.37, 0.597, 8.052], [3.753, 6.907, 15.844], [8.494, 4.187, 7.745], [1.124, 5.967, 8.524], [9.398, 8.479, 7.099], [2.342, 7.92, 7.377], [1.857, 1.486, 7.011], [9.854, 3.844, 10.393], [3.239, 2.763, 11.853], [2.399, 6.84, 13.032], [7.363, 3.161, 12.366], [7.057, 4.287, 8.446], [4.285, 5.05, 12.902], [2.818, 5.676, 6.307], [5.484, 4.293, 8.79], [1.694, 4.241, 13.141], [4.62, 2.615, 6.533], [8.17, 0.663, 5.864], [8.886, 5.684, 7.329], [5.488, 8.327, 11.408], [1.601, 9.329, 12.782], [5.851, 6.774, 11.67], [1.88, 10.378, 6.779], [3.912, 8.586, 11.734], [0.63, 3.02, 10.974], [1.213, 6.1, 10.156], [4.791, 5.529, 7.996], [2.741, 5.337, 12.528], [4.339, 1.28, 10.231], [1.972, 9.331, 8.012], [1.638, 6.504, 7.057], [8.521, 3.384, 11.235], [1.146, 1.544, 13.03], [5.752, 5.759, 12.941], [9.27, 1.555, 6.729], [6.573, 7.714, 5.986], [1.506, 7.624, 10.711], [0.367, 1.914, 6.452], [4.869, 4.063, 5.801], [6.033, 2.324, 11.906], [4.868, 2.918, 8.135], [9.285, 6.987, 6.447], [3.149, 9.836, 9.004], [6.889, 4.617, 12.857], [9.59, 3.572, 8.773], [6.321, 9.27, 5.514], [4.662, 2.625, 11.087], [9.541, 9.507, 8.355], [1.75, 0.49, 10.83], [3.066, 2.214, 6.214], [2.45, 5.308, 10.892], [0.346, 6.641, 6.056], [4.831, 9.666, 21.353], [10.189, 1.796, 20.247], [10.13, 0.552, 21.889], [3.112, 0.779, 24.054], [1.584, 2.771, 20.888], [8.362, 9.871, 23.576], [6.467, 1.844, 20.259], [6.611, 7.466, 25.589], [5.884, 6.84, 16.194], [0.296, 2.019, 18.228], [5.976, 6.619, 14.264], [8.643, 8.954, 21.531], [10.112, 6.027, 24.066], [3.108, 4.652, 25.539], [8.366, 3.362, 25.162], [2.986, 8.435, 21.378], [4.864, 8.614, 25.16], [6.528, 5.913, 21.938], [1.364, 7.143, 23.773], [4.861, 1.897, 23.769], [4.863, 7.145, 23.771], [3.11, 9.903, 25.522], [9.685, 7.335, 17.897], [8.39, 5.07, 21.298], [1.363, 0.333, 19.859], [9.895, 4.601, 17.436], [1.233, 1.481, 15.74], [3.17, 3.594, 18.687], [10.111, 7.465, 25.588], [3.112, 6.026, 24.066], [10.482, 8.374, 21.706], [1.154, 4.679, 21.39], [6.396, 0.632, 21.857], [10.125, 5.791, 22.064], [6.611, 6.029, 24.063], [5.013, 4.541, 21.535], [10.116, 2.212, 25.582], [7.778, 5.27, 19.216], [8.362, 8.616, 25.161], [2.441, 7.642, 18.252], [8.367, 4.621, 23.583], [1.366, 1.896, 23.764], [1.358, 9.868, 23.575], [7.064, 7.621, 18.069], [6.614, 9.908, 25.532], [3.133, 0.522, 21.873], [4.868, 9.869, 23.576], [10.117, 4.655, 25.54], [3.022, 1.711, 20.018], [3.112, 2.209, 25.589], [5.225, 5.272, 17.302], [3.14, 5.562, 21.885], [4.858, 4.619, 23.583], [4.862, 3.362, 25.164], [6.874, 3.56, 21.216], [6.613, 4.655, 25.534], [3.139, 6.912, 20.058], [6.444, 7.139, 19.956], [1.368, 9.711, 21.526], [2.937, 9.685, 16.342], [8.361, 7.146, 23.772], [10.114, 0.777, 24.056], [6.612, 2.215, 25.585], [1.362, 8.612, 25.16], [6.612, 0.78, 24.057], [3.115, 7.463, 25.592], [10.112, 9.906, 25.531], [8.364, 1.896, 23.769], [8.382, 7.118, 20.709], [1.508, 5.833, 19.894], [1.365, 3.361, 25.162], [1.362, 4.617, 23.581], [9.804, 10.353, 12.065], [7.929, 2.249, 13.616], [4.8, 8.358, 19.584], [4.52, 3.619, 17.546], [8.37, 9.4, 14.443], [8.319, 1.682, 19.712], [8.64, 0.883, 16.298], [6.539, 8.581, 21.436], [3.019, 1.092, 17.976], [1.245, 0.856, 17.282], [8.752, 5.798, 17.707], [9.808, 3.7, 20.788], [5.65, 2.393, 18.278], [8.948, 9.598, 19.642], [7.456, 1.828, 15.412], [7.793, 5.973, 16.199], [8.604, 9.29, 17.672], [5.627, 8.826, 16.275], [4.764, 0.45, 19.775], [7.274, 3.313, 16.196], [4.504, 2.773, 20.881], [4.856, 5.777, 19.929], [3.991, 3.034, 16.051], [6.598, 9.27, 12.202], [6.846, 10.426, 18.176], [8.938, 7.653, 12.47], [0.988, 7.554, 15.711], [2.448, 7.92, 16.479], [8.419, 9.216, 12.745], [0.24, 9.834, 17.282], [4.936, 10.341, 17.426]]}, "structure_after_r2SCAN": {"cell_angstrom": [10.5, 10.5, 31.0], "elements": "O O Si O O O O O O Si Si O Si Si Si O O O Si O O O Si O O O Si Si O O Si O O O Si O Si O O Si O O O O O Si O Si O Si Si O O Si Si Si O O O O O Si O O O O Si Si O O O O Hf Hf O Hf O O Hf O Hf O O Hf Hf O Hf O Hf O O O O O O Hf O O O O O Hf O Hf O O Hf Hf O O Hf O O O O O O O O O Hf O O O O Hf O O Hf Hf Hf O O Hf O Hf Hf O O O O O Hf O O O O Mo O O O O O Mo Mo O O O Mo O Pa O O O O O O O O O O Mo Mo O Pa", "tags": "1000010001111101010001000001111010010001110111011001110010010001001010101112121211112221212222111111221111212121222121221211221211112222222211221111111111111111111111111111111", "positions_angstrom": [[5.041, 4.057, 10.322], [2.27, 1.735, 8.598], [4.449, 5.534, 6.401], [8.019, 7.15, 5.408], [8.524, 3.012, 6.633], [10.295, 5.445, 10.595], [5.318, 6.712, 5.66], [0.569, 9.319, 8.848], [6.514, 10.289, 7.898], [2.9, 0.759, 9.726], [2.317, 8.17, 12.028], [5.675, 8.655, 9.796], [1.662, 2.914, 12.276], [0.884, 0.234, 12.166], [6.81, 8.898, 8.716], [6.323, 1.893, 15.987], [5.598, 1.404, 6.036], [8.323, 9.053, 9.366], [6.651, 0.181, 6.3], [6.735, 7.722, 7.606], [9.37, 0.597, 8.052], [4.18, 8.079, 15.637], [8.494, 4.187, 7.745], [1.124, 5.967, 8.524], [9.398, 8.479, 7.099], [2.342, 7.92, 7.377], [1.857, 1.486, 7.011], [9.865, 3.875, 10.385], [3.252, 2.803, 11.888], [2.358, 6.904, 13.034], [7.356, 3.294, 12.32], [7.057, 4.287, 8.446], [4.283, 5.172, 12.973], [2.818, 5.676, 6.307], [5.484, 4.293, 8.79], [1.707, 4.288, 13.152], [4.62, 2.615, 6.533], [8.17, 0.663, 5.864], [8.886, 5.684, 7.329], [5.409, 8.413, 11.361], [1.515, 9.368, 12.762], [5.764, 6.869, 11.643], [1.88, 10.378, 6.779], [3.846, 8.691, 11.714], [0.627, 3.049, 11.001], [1.221, 6.124, 10.157], [4.791, 5.529, 7.996], [2.737, 5.405, 12.549], [4.329, 1.3, 10.255], [1.972, 9.331, 8.012], [1.638, 6.504, 7.057], [8.49, 3.468, 11.17], [1.145, 1.577, 13.056], [5.746, 5.893, 12.944], [9.27, 1.555, 6.729], [6.573, 7.714, 5.986], [1.484, 7.652, 10.698], [0.367, 1.914, 6.452], [4.869, 4.063, 5.801], [6.051, 2.389, 11.908], [4.868, 2.918, 8.135], [9.285, 6.987, 6.447], [3.149, 9.836, 9.004], [6.866, 4.747, 12.784], [9.59, 3.572, 8.773], [6.321, 9.27, 5.514], [4.662, 2.649, 11.101], [9.541, 9.507, 8.355], [1.748, 0.53, 10.83], [3.066, 2.214, 6.214], [2.464, 5.352, 10.907], [0.346, 6.641, 6.056], [5.589, 11.104, 21.678], [10.947, 3.129, 20.457], [10.923, 1.976, 22.159], [3.868, 2.159, 24.323], [2.329, 4.114, 21.076], [9.118, 11.251, 23.845], [7.228, 3.236, 20.493], [7.367, 8.846, 25.858], [6.327, 7.787, 15.919], [1.128, 3.294, 18.412], [6.118, 6.779, 14.225], [9.39, 10.27, 21.848], [10.868, 7.407, 24.335], [3.864, 6.033, 25.808], [9.121, 4.742, 25.431], [3.748, 9.832, 21.49], [5.619, 9.994, 25.429], [7.258, 7.258, 22.202], [2.119, 8.523, 24.042], [5.617, 3.277, 24.038], [5.618, 8.525, 24.04], [3.866, 11.283, 25.791], [10.43, 8.472, 18.019], [9.149, 6.396, 21.597], [2.129, 1.662, 20.119], [10.265, 5.757, 17.667], [2.051, 2.657, 15.934], [3.852, 4.787, 18.836], [10.866, 8.845, 25.857], [3.868, 7.406, 24.335], [11.231, 9.76, 22.064], [1.899, 5.996, 21.672], [7.139, 2.011, 22.12], [10.885, 7.129, 22.333], [7.367, 7.409, 24.332], [5.744, 5.885, 21.804], [10.872, 3.592, 25.851], [8.408, 6.643, 19.53], [9.118, 9.997, 25.43], [3.316, 8.688, 18.33], [9.123, 6.001, 23.852], [2.122, 3.277, 24.033], [2.114, 11.248, 23.844], [8.006, 9.039, 18.523], [7.37, 11.289, 25.801], [3.89, 1.892, 22.145], [5.623, 11.25, 23.845], [10.873, 6.035, 25.809], [3.77, 3.055, 20.208], [3.868, 3.589, 25.858], [5.766, 6.684, 17.445], [3.885, 6.931, 22.142], [5.614, 5.999, 23.852], [5.617, 4.742, 25.433], [7.613, 4.895, 21.533], [7.368, 6.036, 25.803], [3.843, 8.209, 20.249], [7.207, 8.453, 20.276], [2.12, 11.087, 21.801], [3.572, 10.816, 16.557], [9.117, 8.526, 24.04], [10.87, 2.158, 24.325], [7.368, 3.595, 25.854], [2.118, 9.992, 25.429], [7.368, 2.16, 24.326], [3.87, 8.843, 25.861], [10.867, 11.287, 25.8], [9.119, 3.276, 24.038], [9.133, 8.458, 21.046], [2.226, 7.144, 20.16], [2.121, 4.741, 25.431], [2.118, 5.997, 23.85], [9.765, 10.475, 11.991], [8.024, 2.48, 13.58], [5.57, 9.724, 19.655], [5.259, 4.945, 17.771], [8.235, 9.478, 14.312], [9.066, 3.065, 19.925], [9.158, 1.301, 16.096], [7.22, 9.927, 21.695], [3.833, 2.227, 18.208], [2.07, 2.086, 17.506], [9.283, 7.089, 17.931], [10.549, 5.039, 21.033], [6.534, 3.995, 18.583], [9.745, 11.003, 20.008], [7.916, 2.42, 15.453], [8.25, 7.271, 16.436], [9.41, 10.517, 18.045], [6.174, 9.677, 16.56], [5.554, 1.794, 20.03], [8.143, 3.974, 16.054], [5.224, 4.147, 21.093], [5.586, 7.121, 20.176], [4.914, 4.322, 16.24], [6.518, 9.392, 12.102], [7.567, 11.661, 18.354], [8.864, 7.772, 12.343], [1.53, 8.858, 15.884], [3.058, 9.079, 16.569], [8.348, 9.338, 12.62], [1.008, 11.112, 17.637], [5.631, 11.156, 17.87]]}, "run_times": ["melt and quench of 2 cells with the learned potential PET-MAD, 64 runs (175 atoms): 2,319 to 5,600 s each on 4 vCPUs (AMD EPYC, Intel Xeon).", "r²SCAN relaxation, 127 runs (175 atoms): 278 to 2,631 s each on 16 vCPUs (AMD EPYC, Intel Xeon).", "HSE06 single point, 4 runs (175 atoms): 526 to 1,227 s each on 16 vCPUs (AMD EPYC, Intel Xeon)."]}